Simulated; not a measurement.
{"formula": "Zr5NbFe4", "space_group": "P4/mmm", "property": "plasma frequency and Fermi velocity", "method": {"name": "r²SCAN", "program": "The DFT code and BoltzTraP2 26.3.1", "known_error": "In our tests on 28 metals, its plasma frequencies missed the measured ones by 13% in the median and were mostly too high, most of all in the magnets Fe and FeSn, at 1.7 and 2.6 times the measured."}, "notes": ["BoltzTraP2 interpolated the bands from 1113 irreducible k-points. The sums over the Fermi surface are at 300 K, without spin–orbit coupling. The plasma frequency is Drude's, unscreened. All electrons are taken to have one mean free path λ, which isn't calculated. Correlations that make electrons heavier are left out.", "These are the figures of the magnetic order that is given, and can change much with that order.", "The remaining notes are on the crystal's structure and ground state.", "r²SCAN puts the magnetic metals Cr, Fe and Co too low in energy beside many of their compounds, so one that has been made can seem unstable, most of all where that element is among its competing phases.", "r²SCAN can give a metal moments that are too large, or that the real one lacks, and can choose the wrong order."], "values": {"plasma_frequency_eV": 3.3, "rms_fermi_velocity_1e5_m_per_s": 3.29, "resistivity_times_mean_free_path_1e-16_ohm_m2": 16.8, "lowest_plasma_frequency_eV": 1.56, "highest_plasma_frequency_eV": 3.89, "resistivity_times_mean_free_path_along_best_axis_1e-16_ohm_m2": 12.3, "resistivity_times_mean_free_path_along_worst_axis_1e-16_ohm_m2": 61.2}, "structure": {"cell": {"a": 3.212, "c": 16.572}, "sites": [["Zr", "1a", 0, 0, 0], ["Zr", "2g", 0, 0, 0.1898], ["Zr", "2g", 0, 0, 0.3797], ["Nb", "1d", 0.5, 0.5, 0.5], ["Fe", "2h", 0.5, 0.5, 0.0952], ["Fe", "2h", 0.5, 0.5, 0.2866]], "relaxed_in": "r²SCAN", "starting_structure": "a guess, made by putting other elements into a known structure and scaling its cell"}, "ground_state": {"method": "r²SCAN", "program": "dft", "energy_above_hull_meV_per_atom": 127, "magnetic_order": "antiferromagnetic"}, "notes_on_the_results": {"notes": ["The plasma frequency is 3.89 eV in the ab plane and 1.56 along c, with a root mean square of 3.30. On their own k-mesh, these sums have 0.66 states per eV and atom at the Fermi level.", "The resistivity times λ is 12.3 × 10⁻¹⁶ Ω m² in the ab plane and 61.2 along c, with a harmonic mean of 16.8."]}, "run_times": {"this_property": ["r²SCAN single point with band energies, 13 runs (20 atoms, 242 k-points, spin-polarised): from 52 s (bands at 36 k-points) to 3.0 min (bands at 320 k-points) on 16 vCPUs (AMD EPYC), summing to 27 min.", "BoltzTraP2, band interpolation and Boltzmann transport, 5 runs (20 atoms, 44 bands): from 5 s (187 irreducible k-points) to 16 s (1,113 irreducible k-points) on 4 vCPUs (AMD EPYC), summing to 45 s.", "Together these used 7.2 vCPU-hours."]}}